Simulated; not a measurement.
{"formula": "NiC2N4H2", "space_group": "Pnnm", "property": "magnetic ordering temperature, exchange couplings and magnons", "method": {"name": "r²SCAN fit to collinear orders' energies, with a classical Monte Carlo", "program": "The DFT code and UppASD 6.0.2", "known_error": "On insulators in our tests, it came within a quarter of the measured ordering temperature for 8 of 17, and was mostly too high."}, "notes": ["The couplings are from the energies of collinear orders, with the relaxed crystal held. 17 runs were made, in cells of up to 54 atoms. The k-meshes have 60 to 168 points.", "The Curie–Weiss temperature is much rougher than an ordering temperature, and can have the wrong sign where couplings compete.", "A coupling's neighbours are the number of such pairs that an atom of its first site has, on average.", "With the same couplings, quantum spins S would have mean-field and Curie–Weiss temperatures (S + 1)/S times as large as these classical ones.", "For Cr, Mn, Fe and Ni, r²SCAN's couplings are about 1.2 to 2.2 times too strong (judging by Alaei et al., arXiv:2504.15764). Classical spins order too low, which partly hides that in the temperature.", "The remaining notes are on the crystal's structure and ground state.", "r²SCAN can choose the wrong magnetic order, or give one to a crystal that really has none."], "caution": "The crystal's structure or ground state is in some doubt; see the notes after the results.", "values": {"curie_temperature_K": 40, "mean_field_temperature_K": 61, "curie_weiss_temperature_K": 61, "model_keeps_the_order": true, "magnon_bandwidth_meV": 28, "spin_wave_stiffness_meV_Å2": 41, "exchange_stiffness_pJ_per_m": 0.37, "mean_spins_with_what_they_induce_μB": {"Ni": 2.0}, "chief_couplings": [{"pair": "Ni–Ni", "distance_Å": 3.24, "neighbours": 2, "J_meV": 5.11}, {"pair": "Ni–Ni", "distance_Å": 5.63, "neighbours": 8, "J_meV": 0.92}, {"pair": "Ni–Ni", "distance_Å": 6.48, "neighbours": 2, "J_meV": -0.8}, {"pair": "Ni–Ni", "distance_Å": 6.5, "neighbours": 2, "J_meV": 0.0}, {"pair": "Ni–Ni", "distance_Å": 7.26, "neighbours": 8, "J_meV": -0.02}, {"pair": "Ni–Ni", "distance_Å": 7.26, "neighbours": 4, "J_meV": 0.0}]}, "structure": {"cell": {"a": 6.504, "b": 8.609, "c": 3.238}, "sites": [["Ni", "2a", 0, 0, 0], ["C", "4g", 0.174, 0.3418, 0], ["N", "4g", 0.0847, 0.224, 0], ["N", "4g", 0.2844, 0.4675, 0], ["H", "4g", 0.1971, 0.5656, 0]], "relaxed_in": "r²SCAN", "starting_structure": "a measured one from the Crystallography Open Database"}, "ground_state": {"method": "r²SCAN", "program": "dft", "energy_above_hull_meV_per_atom": 148, "magnetic_order": "ferromagnetic"}, "notes_on_the_results": {"notes": ["They are fitted to E = −Σ J e·e over pairs of unit vectors, so a positive J favours parallel spins. There are 6 couplings, out to 7.3 Å, which take in those of longer bonds. The fit misses the energies by 0.00 meV per spin, where those energies span 14 meV per spin.", "All of one atom's couplings add up to: Ni +15.8 meV.", "In the model this order is stable against every small turn, so no spiral, canting or other order lies lower.", "The magnons are from linear spin-wave theory without anisotropy. Their stiffness is the geometric mean of three principal values that run from 28 to 67 meV Å².", "The remaining notes are on the crystal's structure and ground state.", "Without a U, the gap in r²SCAN of a compound with moments on an open d shell can be several times too narrow."]}, "run_times": {"this_property": ["r²SCAN single point, 17 runs (spin-polarised): from 21 s (18 atoms, 168 k-points) to 10 min (54 atoms, 60 k-points) on 4 vCPUs (Intel Xeon), summing to 46 min.", "UppASD, classical Heisenberg Monte Carlo temperature scan with the model's ground state and spin waves (2 spins and 26 couplings per cell, supercells of some thousands of spins): 20 s on 16 vCPUs (AMD EPYC).", "Together these used 3.2 vCPU-hours."]}}